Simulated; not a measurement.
{"formula": "RhNb3S6", "space_group": "P-1", "property": "Bader charges", "method": {"name": "r²SCAN, with Bader's analysis of the density", "program": "our DFT code", "known_error": "In our tests on over 100 crystals, our DFT code's and VASP's mean charges of an element differed by 0.01 e in the median, and by about 0.3 e at most, in perchlorates, where our DFT code's match a calculation with all the electrons."}, "notes": ["Sites are numbered by element in the order of the structure's list, and are given only where an element's atoms differ by 0.05 e or more.", "A Bader charge is not an oxidation state: in a salt it's usually smaller, and in an alloy it also counts how the atoms share the space.", "Our own script averages the atoms' charges, and gives any maximum of the density on a bond between two like atoms of a non-metal or metalloid to those atoms.", "Electrons between the atoms, as in an electride, count as an atom's unless the density has a maximum there."], "structure": {"cell": {"a": 5.86, "b": 5.934, "c": 6.752, "alpha": 89.61, "beta": 65.05, "gamma": 60.37}, "sites": [["Rh", "1a", 0, 0, 0], ["Nb", "1g", 0, 0.5, 0.5], ["Nb", "2i", 0.3776, 0.7775, 0.4853], ["S", "2i", 0.1635, 0.2406, 0.755], ["S", "2i", 0.155, 0.0835, 0.2554], ["S", "2i", 0.4983, 0.5896, 0.7765]], "relaxed_in": "r²SCAN", "starting_structure": "a calculated one from the Alexandria database"}, "values": {"mean_charges_e": {"Rh": 0.51, "Nb": 1.66, "S": -0.91}, "charges_of_unlike_sites_e": {"Nb1": 1.69, "Nb2": 1.64}, "mean_basin_volumes_Å3": {"Rh": 14.4, "Nb": 12.7, "S": 21.1}}, "ground_state": {"method": "r²SCAN", "program": "our DFT code", "energy_above_hull_meV_per_atom": 90, "magnetic_order": "none"}, "notes_on_the_results": {"notes": ["The remaining notes are on the crystal's structure and ground state.", "The crystal lies 90 meV per atom above another structure of this formula, one built by analogy with a form of CoNb₃S₆, in space group P6_322."]}, "run_times": {"this_property": ["Our DFT code, r²SCAN single point with Bader charges (10 atoms, 567 k-points): 23 s on 16 vCPUs (Intel Xeon)."]}}